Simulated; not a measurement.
{"step": "Rh(CH2CHCH2)* → Rh* + CH2CHCH2*", "covered_by": "Cl*, 3 in the cell, or 3.0 a nm²", "face": "RhAl(110)", "about": "Part of a network of reactions for the thermal atomic layer deposition of RhAl on itself. The slab was cut from the crystal at rev-vdW-DF2's lattice (a = 2.990 Å), and is 6.4 Å thick, with its lowest 50% of atoms held and Al and Rh outermost. In rev-vdW-DF2 it had the lowest surface energy of 8 endings of 5 low-index faces that aren't polar, each in its smallest cell, at chemical potentials midway between those of the film's equilibria with its two neighbouring solids. In rev-vdW-DF2's tests of this slab with Cl, CO and an adatom, a finer k-mesh than the energies' moved an energy of adsorption by up to 0.04 eV (2.3%), a wider cell (where the site was the same) by 0.009 eV (0.5%), and more held layers by 0.06 eV (3.7%), where the percentages are of those energies' mean size.", "method": "Plane-wave PAW DFT in our DFT code. rev-vdW-DF2 made the structures and vibrations, from starts that learned potentials proposed, and r²SCAN+rVV10, optB88-vdW and RPBE are single points on those structures. optB88-vdW is close kin to rev-vdW-DF2, so their agreement shows little. RPBE has no dispersion, so it binds large fragments too weakly, to the slab and to each other. A star marks what is adsorbed. Energies are electronic, with no zero-point energy unless they say so. PET-MAD ran with D3 dispersion. The slab is Al32Rh32, with its lowest 32 atoms held, in a cell of 1.01 nm² by 25 Å, with a dipole correction. Its k-mesh is 2×2 shifted for structures and 3×3 for energies, which are extrapolated from a Gaussian smearing of 0.2 eV. Each energy had a search for lower electronic states. rev-vdW-DF2's also tested for a magnet, and the other methods have spin only where it found one. In a bond or a structure the slab's atoms are marked (s) and the layer's (l), and z is from the slab's highest atom under the layer alone. Atoms count as bonded within 1.22 times the sum of their covalent radii plus 0.1 Å, and hollows of different stacking aren't told apart. Wavenumbers are with the slab held still, so by the reduced mass the stretch of a bond to one of its atoms is too low, by up to about half where that atom is much the lighter. The layer is held still too, so the stretch of a heavy atom's bond to one of its light atoms can be several times too low. The layer's copies are spectators, and whatever the equation names is added to them. Every structure has that same count, which stay whole on the slab but are arranged anew, and its energy is taken against the layer alone, as its own search arranged it, which needn't be the lowest way. What is added can squeeze the spectators into the rest of a small cell, which can cost more than on a wide face at this coverage. Only a metal atom that is added, bare or in a complex, may bond to spectators, and not if one of its ligands is their like. Any other bond to one counts as another species, and so as another step. Whether such a layer would form, or last at a process's temperature, isn't tested here. Each reactant and product is at its lowest found, in a cell of its own with the whole layer.", "the_layer_alone_in_rev-vdW-DF2": {"copies_by_their_bonds": {"Cl to 1 Al and 2 Rh": 3}}, "search": "The learned potential PET-MAD began 32 scans, tried tops in 112 further arrangements of the spectators, and refined the lowest. DFT tried 3 of its lowest paths, and a lower one may exist. Moves between sites, of the spectators too, are taken to be faster than the step.", "known_errors": ["Against 15 barriers of small molecules on Ru, Rh, Ir and NiAl, derived from measurements (three are those of functionals that match molecular beams, one of them RPBE), the mean absolute error was 0.41 eV (46% of the mean size) in rev-vdW-DF2, 0.50 (55%) in r²SCAN+rVV10, 0.35 (39%) in optB88-vdW and 0.16 (18%) in RPBE. On average rev-vdW-DF2 put the 7 from the gas 0.56 eV (77%) too low, the 5 splittings on the surface 0.29 eV (31%) too low and the 3 recombinations 0.28 eV (22%) too high. In rev-vdW-DF2, 29 differences between them of over 0.2 eV (0.87 on average) were 58% off, and 86% had the right sign. So rev-vdW-DF2 missed our pass mark (0.2 eV and 25%, with differences under 50% off and 85% right in sign). RPBE met it. Trends between faces are barely tested. No measured case had a halogen, a precursor or a large ligand, or was on Mo or a silicide.", "In all 26 whole reactions that were checked against tabulated enthalpies (of metal halides, carbonyls and RuO₄), all four methods put the way from the gaseous precursor to the film too far uphill, by a mean 1.6 to 1.9 eV a molecule (47% to 57% of the mean size). Their spread doesn't show this error, and how it's shared among the steps is unknown.", "That check is of clean faces. Among spectators only two values were checked, water's binding among O on Ru and CO's barrier to burning among O on Rh (with 0.44 of a layer, against the measured 0.5), and the mean absolute error was 0.18 eV (20% of the mean size) in rev-vdW-DF2, 0.33 (37%) in r²SCAN+rVV10, 0.18 (21%) in optB88-vdW and 0.27 (30%) in RPBE. These are too few for a pass.", "A lower arrangement may exist. A fragment that is no step's reactant has seldom had such a start.", "Of 161 random states and tops on covered faces, a search twice as long from another seed found one lower by over 0.1 eV for 29 (18%), by 1.12 eV at most, and only a higher one for 25. It found one for 1 of the 2 that had none.", "In 14 random cases with no spin in the narrower cells, VASP's r²SCAN+rVV10 gave the saddles' heights over their two ends within 0.008 eV of this program's on average (1.0% of their mean size), and 0.04 eV at worst."], "outcome": "The top is a saddle that was converged on DFT's forces, with a negative curvature along its mode. DFT relaxations from its two sides gave the structures before and after it. Those could stop at 0.05 eV/Å, so either may be a shelf and no true minimum. It's the highest point of a path of several stages, not all of which DFT followed. The reactants are still whole on both sides of this saddle, so it only changes how they're bound. A further search went on from there towards the products, and its top lies 0.20 eV lower in rev-vdW-DF2, though that is no converged saddle.", "top_above_the_reactants_eV": {"covered": {"rev-vdW-DF2": 1.04, "r²SCAN+rVV10": 1.13, "optB88-vdW": 0.99, "RPBE": 1.23, "range": "0.24 eV, 22% of their mean size (0.14 eV without RPBE)"}, "clean": {"rev-vdW-DF2": 1.02, "r²SCAN+rVV10": 1.06, "optB88-vdW": 1.02, "RPBE": 1.31}}, "top_above_the_products_eV": {"covered": {"rev-vdW-DF2": 0.88, "r²SCAN+rVV10": 1.01, "optB88-vdW": 0.83, "RPBE": 0.93, "range": "0.18 eV, 20% of their mean size (0.18 eV without RPBE)"}, "clean": {"rev-vdW-DF2": 0.74, "r²SCAN+rVV10": 0.74, "optB88-vdW": 0.71, "RPBE": 0.82}}, "reaction_energy_eV": {"covered": {"rev-vdW-DF2": 0.17, "r²SCAN+rVV10": 0.13, "optB88-vdW": 0.15, "RPBE": 0.31, "range": "0.18 eV, 95% of their mean size (0.04 eV without RPBE)", "signs": "agree"}, "clean": {"rev-vdW-DF2": 0.28, "r²SCAN+rVV10": 0.32, "optB88-vdW": 0.31, "RPBE": 0.49}}, "rise_of_the_top_from_the_clean_face_eV": {"rev-vdW-DF2": 0.04, "r²SCAN+rVV10": 0.1, "optB88-vdW": 0.0, "RPBE": 0.05, "range": "0.10 eV, of values near zero (0.10 eV without RPBE)", "signs": "too near zero to tell"}, "rates": {"about": "By transition-state theory, at kT/h over the highest in free energy of the top and the two sides, with no tunnelling, diffusion or count of equivalent paths. Where two fragments meet, a constant is per site, and is to be multiplied by both coverages. The adsorbate's atoms vibrate harmonically on a rigid slab, with imaginary modes and those under 50 cm⁻¹ raised to that, which understates the entropy of what is loosely bound. They leave out the layer's own vibrations and the entropy of its arrangements.", "°C": [200, 300, 400], "forward": {"rev-vdW-DF2_zero_point_change_to_the_top_eV": -0.09, "rev-vdW-DF2_prefactor_over_the_top_at_300_°C_per_s": "5.4e+12", "log10_rate_constant_per_s": {"rev-vdW-DF2": [2.5, 4.3, 5.6], "r²SCAN+rVV10": [1.5, 3.5, 4.9], "optB88-vdW": [3.1, 4.8, 6.0], "RPBE": [0.5, 2.6, 4.2], "range": [2.6, 2.2, 1.8], "range_without_RPBE": [1.6, 1.3, 1.1]}}, "backward": {"rev-vdW-DF2_zero_point_change_to_the_top_eV": -0.07, "rev-vdW-DF2_prefactor_over_the_top_at_300_°C_per_s": "5.8e+12", "log10_rate_constant_per_s": {"rev-vdW-DF2": [4.2, 5.7, 6.8], "r²SCAN+rVV10": [2.8, 4.6, 5.8], "optB88-vdW": [4.6, 6.1, 7.1], "RPBE": [3.6, 5.3, 6.4], "range": [1.8, 1.5, 1.3], "range_without_RPBE": [1.8, 1.5, 1.3]}}}, "in_rev-vdW-DF2": {"apart": {"Rh(CH2CHCH2)*": "Rh to 2 Al and 2 Rh; Rh to a spectator's Cl", "Rh*": "Rh to 2 Al and 2 Rh", "CH2CHCH2*": "C to 1 Rh (×3)"}, "along_the_path": {"before": {"eV_against_the_top_on_the_structures_mesh": -0.81, "parting_Rh1–C5_Å": 2.27, "bonded": "Rh to 2 Al and 2 Rh; C to 1 Rh"}, "top": {"eV_against_the_top_on_the_structures_mesh": 0.0, "parting_Rh1–C5_Å": 2.34, "bonded": "Rh to 2 Al and 2 Rh; C to 1 Rh"}, "after": {"eV_against_the_top_on_the_structures_mesh": -0.2, "parting_Rh1–C5_Å": 2.18, "bonded": "Rh to 2 Al and 2 Rh; C to 1 Rh (×2); C to 1 Al"}}, "at_the_top": {"bonds_to_the_slab_Å": {"Rh1–Al(s)": [2.29, 2.39], "Rh1–Rh(s)": [2.64, 2.86], "C2–Rh(s)": [2.27]}, "own_bonds_Å": {"C2–H3": 1.1, "C2–H4": 1.09, "Rh1–C5": 2.34, "C2–C5": 1.47, "C5–H6": 1.13, "C5–C7": 1.4, "C7–H8": 1.09, "C7–H9": 1.09}, "bader_charge_e": -1.06, "bader_charges_e": {"Rh1": -0.82, "C2": -0.15, "H3": 0.02, "H4": 0.03, "C5": -0.11, "H6": 0.01, "C7": -0.14, "H8": 0.04, "H9": 0.05}, "work_function_eV": {"the_layer_alone": 5.12, "with_it": 4.81}, "wavenumbers_cm-1": "119i 81 89 118 149 179 192 284 379 424 602 667 753 865 896 966 1012 1125 1172 1344 1421 1456 2637 2967 3011 3045 3115", "to_the_nearest_spectators_Å": ["H4–Cl(l) 3.29", "Rh1–Cl(l) 3.30", "Rh1–Cl(l) 4.69"], "structure_Å": "Rh1 0.00 0.00 1.57; C2 0.30 3.33 2.07; H3 0.99 4.13 2.36; H4 -0.70 3.53 2.46; C5 0.80 2.01 2.47; H6 0.07 1.37 3.05; C7 2.14 1.64 2.50; H8 2.92 2.40 2.35; H9 2.46 0.71 2.96; Al(s) 0.74 1.32 -0.16; Al(s) -1.16 -1.29 -0.07; Rh(s) -1.92 1.20 -0.18; Rh(s) 1.51 -1.28 -0.18; Rh(s) -0.16 3.67 -0.12; Cl(l) -3.85 4.32 1.88; Cl(l) 2.21 -2.41 2.00; Cl(l) -3.71 -2.85 1.89"}}, "run_times": ["a search for a fragment's layers with the learned potential PET-MAD (80 atoms): 2,173 s on 16 vCPUs (AMD EPYC).", "anneals by molecular dynamics, and relaxations with a learned potential, and not DFT (67 atoms): 84 s on one shared H100.", "relaxations with a learned potential, and not DFT (67 atoms): 3 s on one shared H100.", "rev-vdW-DF2 relaxation of a slab in our DFT code, 4 runs (67 atoms): 34 to 45 s each on 16 vCPUs (AMD EPYC).", "rev-vdW-DF2 single point on a slab in our DFT code, with a search for lower electronic states, 4 runs (67 to 76 atoms): 22 to 555 s each on 16 vCPUs (AMD EPYC, Intel Xeon).", "a search for a fragment's poses with the learned potential PET-MAD (73 atoms): 451 s on 16 vCPUs (AMD EPYC).", "a search for a step's saddles with the learned potential PET-MAD, 3 runs (73 to 76 atoms): 914 to 3,114 s each on 16 vCPUs (AMD EPYC, Intel Xeon).", "a search for a fragment's poses among spectators with the learned potential PET-MAD (76 atoms): 246 s on 16 vCPUs (AMD EPYC).", "rev-vdW-DF2 search for a saddle and its ends in our DFT code, with the learned potential PET-MAD choosing the steps, 2 runs (76 atoms): 977 to 985 s each on 16 vCPUs (AMD EPYC).", "r²SCAN+rVV10 single point on a slab in our DFT code, with a search for lower electronic states, 2 runs (67 to 76 atoms): 91 to 94 s each on 16 vCPUs (AMD EPYC).", "optB88-vdW single point on a slab in our DFT code, with a search for lower electronic states, 2 runs (67 to 76 atoms): 40 to 54 s each on 16 vCPUs (AMD EPYC, Intel Xeon).", "RPBE single point on a slab in our DFT code, with a search for lower electronic states, 2 runs (67 to 76 atoms): 27 to 54 s each on 16 vCPUs (AMD EPYC, Intel Xeon).", "rev-vdW-DF2 force constants of an adsorbate by finite differences in our DFT code, 2 runs (76 atoms): 276 to 315 s each on 16 vCPUs (AMD EPYC)."]}